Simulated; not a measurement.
{"formula": "La2MnAgAs2O2", "space_group": "P-4m2", "property": "vacancy", "of": {"defect": "Mn vacancy", "charge": 0}, "method": {"name": "r²SCAN supercell, relaxed in a fixed cell", "program": "dft", "known_error": "In 25 pure metals the vacancy's energy was 0.3 eV from the measured one on average and up to 1.1 eV off; no alloy or metallic compound was checked, and of magnetic compounds only two oxides, whose O vacancies were 0.3 and 0.9 eV too high."}, "notes": ["It is in a ferromagnetic supercell of 48 atoms that repeats every 9.3 Å.", "In the compound the chemical potential of Mn is at most its element's, and wherever it is lower, the vacancy costs less by as much.", "The remaining notes are on the crystal's structure and ground state.", "r²SCAN can give a metal moments that are too large, or that the real one lacks, and can choose the wrong order."], "values": {"formation_energy_with_its_atom_put_in_its_element_eV": 1.99, "the_same_with_no_atom_moved_eV": 2.44, "element_as": "antiferromagnetic δ-Mn (space group Im-3m, lower in r²SCAN than its usual form)", "change_of_net_moment_muB": -7.0}, "structure": {"cell": {"a": 4.142, "c": 9.135}, "sites": [["La", "2g", 0, 0.5, 0.3696], ["Mn", "1a", 0, 0, 0], ["Ag", "1b", 0.5, 0.5, 0], ["As", "2g", 0, 0.5, 0.8268], ["O", "1c", 0.5, 0.5, 0.5], ["O", "1d", 0, 0, 0.5]], "relaxed_in": "r²SCAN", "starting_structure": "a calculated one from the Open Quantum Materials Database"}, "ground_state": {"method": "r²SCAN", "program": "dft", "energy_above_hull_meV_per_atom": 36, "magnetic_order": "ferromagnetic"}, "notes_on_the_results": {"notes": ["Relaxing moves the nearest atoms: 4 As by 0.22 Å outwards on average; 4 Ag by 0.23 Å inwards on average.", "A learned potential (PET-OMat) gave DFT its first guess, and found no other low minimum by pushing the atoms around this vacancy."]}, "run_times": {"this_property": ["The learned potential PET-OMat, relaxations of a supercell with a vacancy (47 atoms, 1 defect position): 31 s on 16 vCPUs (AMD EPYC).", "r²SCAN relaxation in a fixed cell, 2 runs (18 k-points, spin-polarised, 4 steps): 95 s (47 atoms) and 2.1 min (48 atoms) on 16 vCPUs (AMD EPYC).", "r²SCAN single point, 3 runs (spin-polarised): from 66 s (47 atoms, 18 k-points) to 9.3 min (47 atoms, 168 k-points) on 16 vCPUs (AMD EPYC), summing to 12 min.", "r²SCAN single point (8 atoms, 108 k-points, spin-polarised): 36 s on 4 vCPUs (Intel Xeon).", "Together these used 4.2 vCPU-hours.", "Its runs, timed or not, include those on the perfect crystal, but not any shared ones behind its element's energy."]}}